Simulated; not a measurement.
{"step": "Al(CH3CH(CH2)CH3)(Cp)* → Al(CH3CH(CH2)CH3)* + (Cp)*", "abbreviations": {"CH3CH(CH2)CH3": "isobutyl, C4H9", "Cp": "cyclopentadienyl, C5H5"}, "face": "IrAl(110)", "about": "Part of a network of reactions for the thermal atomic layer deposition of IrAl on itself. The slab was cut from the crystal at rev-vdW-DF2's lattice (a = 3.006 Å), and is 6.5 Å thick, with its lowest 50% of atoms held and Al and Ir outermost. In rev-vdW-DF2 it had the lowest surface energy, by only 1 to 3%, of 8 endings of 5 low-index faces that aren't polar, each in its smallest cell, at chemical potentials midway between those of the film's equilibria with its two neighbouring solids. In rev-vdW-DF2's tests of this slab with Cl, CO and an adatom, a finer k-mesh than the energies' moved an energy of adsorption by up to 0.04 eV (2.2%), a wider cell (where the site was the same) by 0.02 eV (1.0%), and more held layers by 0.08 eV (4.1%), where the percentages are of those energies' mean size.", "method": "Plane-wave PAW DFT in our DFT code. rev-vdW-DF2 made the structures and vibrations, from starts that learned potentials proposed, and r²SCAN+rVV10, optB88-vdW and RPBE are single points on those structures. optB88-vdW is close kin to rev-vdW-DF2, so their agreement shows little, and RPBE has no dispersion, so it binds large fragments too weakly. A star marks what is adsorbed. Each fragment is alone in its cell on a clean face, where a film that grows is crowded and rough. Energies are electronic, with no zero-point energy unless they say so. The slab is Al56Ir56, with its lowest 56 atoms held, in a cell of 1.79 nm² by 25 Å, with a dipole correction. Its k-mesh is 2×2 shifted for structures and 2×2 shifted for energies, which are extrapolated from a Gaussian smearing of 0.2 eV. Each energy had a search for lower electronic states. rev-vdW-DF2's also tested for a magnet, and the other methods have spin only where it found one. Wavenumbers are with the slab held still, so by the reduced mass the stretch of a bond to one of its atoms is too low, by up to about half where that atom is much the lighter. Reactants and products are each at their lowest found, and apart, from runs that aren't among those timed here. Atoms count as bonded within 1.22 times the sum of their covalent radii plus 0.1 Å, and hollows of different stacking aren't told apart.", "search": "The learned potential PET-MAD began 32 scans, and refined the lowest, which it also tried at 24 other places. Another learned potential climbed from 32 copies of the lowest tops. DFT tried 3 of the lowest paths, and a lower one may exist. Moves between sites and conformers are taken to be faster than the step. One calculator jumped between all these structures, which is the likely cause of any warning on its trajectory's energy.", "known_errors": ["Against 15 barriers of small molecules on Ru, Rh, Ir and NiAl, derived from measurements (three are those of functionals that match molecular beams, one of them RPBE), the mean absolute error was 0.41 eV (46% of the mean size) in rev-vdW-DF2, 0.50 (55%) in r²SCAN+rVV10, 0.35 (39%) in optB88-vdW and 0.16 (18%) in RPBE. On average rev-vdW-DF2 put the 7 from the gas 0.56 eV (77%) too low, the 5 splittings on the surface 0.29 eV (31%) too low and the 3 recombinations 0.28 eV (22%) too high. In rev-vdW-DF2, 29 differences between them of over 0.2 eV (0.87 on average) were 58% off, and 86% had the right sign. So rev-vdW-DF2 missed our pass mark (0.2 eV and 25%, with differences under 50% off and 85% right in sign). RPBE met it. Trends between faces are barely tested. No measured case had a halogen, a precursor or a large ligand, or was on Mo or a silicide.", "In all 26 whole reactions that were checked against tabulated enthalpies (of metal halides, carbonyls and RuO₄), all four methods put the way from the gaseous precursor to the film too far uphill, by a mean 1.6 to 1.9 eV a molecule (47% to 57% of the mean size). Their spread doesn't show this error, and how it's shared among the steps is unknown.", "A random 162 steps were searched again on PET-MAD alone, about three times as hard and from another seed. In rev-vdW-DF2 its top was over 0.1 eV lower (about 14% of a typical barrier) in 24, and that much higher in 11. Only 10 of the lower ones were converged saddles that lead to the products, and those were at most 0.5 eV lower.", "As a test of the program alone, VASP made r²SCAN+rVV10 single points on the same structures for 1099 steps of smaller fragments without spin. Its barriers differed from our DFT code's by a mean 0.004 eV (0.6% of their mean size), and by at most 0.03."], "outcome": "The top is a saddle that was converged on DFT's forces, with a negative curvature along its mode. DFT relaxations from its two sides gave the structures before and after it. Those could stop at 0.05 eV/Å, so either may be a shelf and no true minimum. The saddle's mode hardly changes the reacting Al–C distance, so it's mainly another motion, such as a turn, a slide or an approach to the slab.", "top_above_the_reactants_eV": {"r²SCAN+rVV10": 0.79, "optB88-vdW": 0.75, "RPBE": 0.74}, "reaction_energy_eV": {"rev-vdW-DF2": 0.1, "r²SCAN+rVV10": 0.23, "optB88-vdW": 0.03, "RPBE": -0.1, "range": "0.33 eV, 287% of their mean size (0.20 eV without RPBE)", "signs": "differ, but only by RPBE's"}, "rates": {"about": "By transition-state theory, at kT/h over the highest in free energy of the top and the two sides, with no tunnelling, diffusion or count of equivalent paths. Where two fragments meet, a constant is per site, and is to be multiplied by both coverages. The adsorbate's atoms vibrate harmonically on a rigid slab, with imaginary modes and those under 50 cm⁻¹ raised to that, which understates the entropy of what is loosely bound.", "°C": [200, 300, 400], "forward": {"rev-vdW-DF2_zero_point_change_to_the_top_eV": -0.03, "rev-vdW-DF2_prefactor_over_the_top_at_300_°C_per_s": "2.4e+13", "log10_rate_constant_per_s": {"rev-vdW-DF2": [5.5, 7.0, 8.0], "r²SCAN+rVV10": [5.2, 6.7, 7.8], "optB88-vdW": [5.6, 7.0, 8.0], "RPBE": [5.7, 7.1, 8.1], "range": [0.5, 0.4, 0.3], "range_without_RPBE": [0.4, 0.3, 0.2]}}, "backward": {"rev-vdW-DF2_zero_point_change_to_the_top_eV": -0.03, "rev-vdW-DF2_prefactor_over_the_top_at_300_°C_per_s": "2.1e+12", "log10_rate_constant_per_s": {"rev-vdW-DF2": [5.6, 6.8, 7.7], "r²SCAN+rVV10": [6.7, 7.7, 8.4], "optB88-vdW": [4.9, 6.2, 7.1], "RPBE": [3.6, 5.2, 6.2], "range": [3.1, 2.5, 2.2], "range_without_RPBE": [1.8, 1.5, 1.3]}}}, "in_rev-vdW-DF2": {"apart": {"Al(CH3CH(CH2)CH3)(Cp)*": "Al to 2 Al and 2 Ir; C to 1 Ir (×4); C to 1 Al", "Al(CH3CH(CH2)CH3)*": "Al to 2 Al and 2 Ir", "(Cp)*": "C to 1 Ir (×3); C to 1 Al"}, "along_the_path": {"before": {"eV_against_the_top_on_the_structures_mesh": -0.75, "parting_Al1–C17_Å": 2.25, "bonded": "Al to 2 Al and 2 Ir; C to 1 Ir (×4); C to 1 Al"}, "top": {"eV_against_the_top_on_the_structures_mesh": 0.0, "parting_Al1–C17_Å": 3.35, "bonded": "Al to 2 Al and 2 Ir; C to 1 Ir (×3); C to 1 Al; C to 1 Al and 1 Ir"}, "after": {"eV_against_the_top_on_the_structures_mesh": -0.58, "parting_Al1–C17_Å": 3.8, "bonded": "Al to 2 Al and 2 Ir; C to 1 Ir (×4); C to 1 Al"}}, "at_the_top": {"bonds_to_the_slab_Å": {"Al1–Ir(s)": [2.45, 2.48], "Al1–Al(s)": [2.79, 2.94], "C15–Ir(s)": [2.2], "C17–Al(s)": [2.54], "C19–Ir(s)": [2.23], "C21–Ir(s)": [2.22], "C23–Al(s)": [2.39], "C23–Ir(s)": [2.41]}, "own_bonds_Å": {"Al1–C2": 1.98, "C2–C5": 1.54, "C5–C7": 1.53, "C5–C11": 1.53, "C15–C17": 1.43, "C17–C19": 1.47, "C19–C21": 1.45, "C15–C23": 1.44, "C21–C23": 1.5}, "bader_charge_e": 0.71, "bader_charges_e": {"Al1": 1.91, "C2": -0.69, "C5": 0.09, "C7": 0.02, "C11": 0.01, "C15": -0.09, "C17": -0.2, "C19": -0.11, "C21": -0.16, "C23": -0.27}, "work_function_eV": {"clean": 5.18, "with_it": 4.42}, "d_band_centre_of_the_bonded_atoms_when_clean_eV": -1.7, "largest_move_of_a_slab_atom_Å": 0.2, "wavenumbers_cm-1": "121i 23 35 57 94 96 127 130 177 195 209 232 252 265 288 340 363 370 488 546 571 601 628 676 748 772 788 792 822 853 875 902 929 940 945 946 989 992 1003 1041 1050 1156 1164 1177 1218 1247 1275 1290 1317 1345 1347 1351 1362 1383 1430 1438 1448 1453 2878 2904 2909 2915 2936 2974 2980 2996 3001 3057 3076 3094 3101 3115", "structure_Å": "Al1 0.00 0.00 1.78; C2 -0.19 0.07 3.75; H3 -1.24 0.38 3.91; H4 -0.14 -0.97 4.14; C5 0.77 0.99 4.52; H6 0.51 0.91 5.60; C7 0.60 2.45 4.10; H8 1.24 3.11 4.70; H9 0.88 2.59 3.05; H10 -0.44 2.78 4.22; C11 2.22 0.54 4.36; H12 2.90 1.16 4.96; H13 2.54 0.63 3.31; H14 2.36 -0.51 4.67; C15 1.42 -4.38 2.15; H16 0.59 -4.93 2.60; C17 1.54 -2.96 2.12; H18 0.74 -2.32 2.50; C19 2.96 -2.57 2.00; H20 3.33 -1.68 2.52; C21 3.72 -3.80 1.89; H22 4.69 -3.93 2.38; C23 2.73 -4.92 1.90; H24 3.00 -5.94 2.18; Al(s) 1.29 -1.82 -0.13; Al(s) -1.20 1.64 -0.13; Ir(s) 1.31 0.73 -0.16; Ir(s) -1.16 -1.02 -0.16; Ir(s) 1.35 -4.49 -0.04; Ir(s) 3.74 -2.77 -0.08; Al(s) 3.86 -5.43 -0.15"}}, "notes": ["Whatever has over nine atoms other than H is in a wider cell than the rest. Each energy is taken against its own cell's clean slab."], "doubts": ["Some of these results are doubtful; see the notes after them."], "notes_on_the_results": {"doubts": ["Al(CH3CH(CH2)CH3)(Cp)* has a ring that lies on the slab, and holds its Al by only one carbon, so it's well on the way to splitting."]}, "run_times": ["a search for a fragment's poses with the learned potential PET-MAD (136 atoms): 994 s on 16 vCPUs (AMD EPYC).", "a search for a step's saddles with the learned potential PET-MAD (136 atoms): 1,327 s on 16 vCPUs (AMD EPYC).", "rev-vdW-DF2 search for a saddle and its ends in our DFT code, with the learned potential PET-MAD choosing the steps, 2 runs (136 atoms): 743 to 1,680 s each on 16 vCPUs (AMD EPYC, Intel Xeon).", "rev-vdW-DF2 relaxation of a slab in our DFT code (112 atoms): 81 s on 16 vCPUs (AMD EPYC).", "rev-vdW-DF2 single point on a slab in our DFT code, with a search for lower electronic states, 3 runs (112 to 136 atoms): 57 to 543 s each on 16 vCPUs (AMD EPYC).", "r²SCAN+rVV10 single point on a slab in our DFT code, with a search for lower electronic states, 2 runs (112 to 136 atoms): 172 to 245 s each on 16 vCPUs (AMD EPYC).", "optB88-vdW single point on a slab in our DFT code, with a search for lower electronic states, 2 runs (112 to 136 atoms): 75 to 83 s each on 16 vCPUs (AMD EPYC, Intel Xeon).", "RPBE single point on a slab in our DFT code, with a search for lower electronic states, 2 runs (112 to 136 atoms): 48 to 50 s each on 16 vCPUs (AMD EPYC).", "searches for saddles and their ends with a learned potential, and not DFT (136 atoms): 23 s on one shared H100.", "rev-vdW-DF2 force constants of an adsorbate by finite differences in our DFT code, 4 runs (136 atoms): 991 to 1,837 s each on 16 vCPUs (AMD EPYC, Intel Xeon)."]}